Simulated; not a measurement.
{"formula": "Ti5MnFe6", "space_group": "Immm", "property": "magnetocrystalline anisotropy and orbital moments", "method": {"name": "r²SCAN with spin–orbit coupling, in the projected form, by second variation, summed by tetrahedra, without the spins' canting", "program": "dft", "known_error": "On 20 ferromagnetic metals in our tests, given their measured structures and orders, it had the measured easy direction for 16 and the anisotropy constant within a factor of two for 10, but another order can reverse its sign. r²SCAN has no unique form for spins that can tilt. On 60 random magnets with small cells, in the DFT code but with smearing, older PAW data and coarser k-meshes, the spin–orbit part in its multicollinear form, which we trust less, differed from the projected form's by a median of 21%, and had the other sign for 6."}, "notes": ["The anisotropy field is 2K/M, the magnetic hardness is √(K/μ₀M²), and the bound on the energy product is for a coercivity as large as that field.", "The anisotropy is for 0 K, and includes the dipolar energy. We haven't tested the orbital moments against measurements.", "An element's sites are numbered as they come in the structure.", "The remaining notes are on the crystal's structure and ground state.", "r²SCAN puts the magnetic metals Cr, Fe and Co too low in energy beside many of their compounds, so one that has been made can seem unstable, most of all where that element is among its competing phases.", "r²SCAN can give a metal moments that are too large, or that the real one lacks, and can choose the wrong order."], "values": {"anisotropy_constant_MJ_per_m3": 0.2, "anisotropy_energy_meV_per_magnetic_atom": 0.029, "easy_axis": "b", "hard_axis": "c", "direction_is_clear_of_the_k_point_error": true, "anisotropy_field_T": 0.85, "magnetic_hardness_parameter": 0.84, "bound_on_the_energy_product_kJ_per_m3": 72, "spin_magnetisation_T": 0.6, "orbital_moments_μB": {"spins along b": {"Ti1": -0.021, "Ti2": -0.02, "Ti3": -0.022, "Mn": 0.008, "Fe1": 0.049, "Fe2": 0.05}, "spins along a": {"Ti1": -0.019, "Ti2": -0.02, "Ti3": -0.021, "Mn": 0.008, "Fe1": 0.045, "Fe2": 0.05}}}, "structure": {"cell": {"a": 4.222, "b": 6.029, "c": 12.659}, "sites": [["Ti", "2a", 0, 0, 0], ["Ti", "4i", 0, 0, 0.3416], ["Ti", "4j", 0.5, 0, 0.1695], ["Mn", "2d", 0.5, 0, 0.5], ["Fe", "4h", 0, 0.2563, 0.5], ["Fe", "8l", 0, 0.2482, 0.167]], "relaxed_in": "r²SCAN", "starting_structure": "a calculated one from the Alexandria database"}, "ground_state": {"method": "r²SCAN", "program": "dft", "energy_above_hull_meV_per_atom": 65, "magnetic_order": "ferrimagnetic"}, "notes_on_the_results": {"notes": ["Spin–orbit coupling is added to the collinear state by second variation. In r²SCAN the spin moments within atomic spheres are Ti1 −0.98, Ti2 −0.96, Ti3 −0.95, Mn 3.28, Fe1 2.15, Fe2 2.14 μB. The magnetic atoms are taken to be those of Mn, Fe1 and Fe2.", "The easiest direction is b. Spins along a cost 0.0293 meV per magnetic atom more, and along c, the hardest, 0.0395. The barrier between the first two is K = 0.204 MJ/m³, to within about 0.083 from the k-points and how they are summed.", "In meV per magnetic atom, the energy along a less that along b is made of +0.0067 from spin–orbit coupling in second variation with smearing, +0.0240 from removing the smearing and −0.0014 from the dipolar fields between the atoms (without a sample's shape). Half the change in each element's spin–orbit energy is Ti +0.0015, Mn −0.0040, Fe +0.0091. That splits what two elements cause together equally between them, and would add up to the first part if second order were exact. The shares leave out what removing the smearing adds, so they are at best a rough guide to which element causes the anisotropy.", "Orbital moments are means over a site's atoms, projected on orthogonalised (Löwdin) atomic orbitals, in second variation, and positive where parallel to the atom's spin.", "The dipolar part is summed over the spin density of the run without spin–orbit coupling. It leaves out each atom's field on itself, taking an atom to be all the points that lie nearest to it. With touching spheres as the atoms, it would be −0.0011 meV per magnetic atom, in place of −0.0014.", "In its projected form, r²SCAN sees the spin density only along the direction that is being tested, so a tilt of the spins away from that direction has no exchange field. Symmetry lets the spins cant when they lie along some of these directions. The projected form leaves out the energy of that canting, which can exceed the whole anisotropy, and reverse its sign.", "The finest k-mesh has 6,561 points. The directions' energies are summed on it by tetrahedra, which have no smearing but converge more slowly with the k-mesh. The density, the spin and orbital moments and the elements' shares have a Gaussian smearing of 0.1 eV. The PAW data and the cutoff, of 561 eV, are the defaults of the DFT code."]}, "run_times": {"this_property": ["r²SCAN single point (12 atoms, 243 k-points, spin-polarised): 35 s on 8 vCPUs (Intel Xeon).", "NumPy and SciPy, dipolar sum over the spin density: 6 s on 8 vCPUs (Intel Xeon).", "r²SCAN single point with force-theorem magnetic anisotropy, continued from the converged state, 2 runs (12 atoms, 243 k-points, spin-polarised): 6.7 min (1,944-point k-mesh for the non-self-consistent bands) and 13 min (6,561-point k-mesh for the non-self-consistent bands) on 8 vCPUs (Intel Xeon).", "Together these used 2.7 vCPU-hours."]}}